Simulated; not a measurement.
{"formula": "DyNiB4", "space_group": "I4/mmm", "property": "plasma frequency and Fermi velocity", "method": {"name": "r²SCAN", "program": "Our DFT code and BoltzTraP2 26.3.1", "known_error": "In our tests on 28 metals, its plasma frequencies missed the measured ones by 13% in the median and were mostly too high, most of all in the magnets Fe and FeSn, at 1.7 and 2.6 times the measured."}, "notes": ["BoltzTraP2 interpolated the bands from 102 irreducible k-points. The sums over the Fermi surface are at 300 K, without spin–orbit coupling. The plasma frequency is Drude's, unscreened. All electrons are taken to have one mean free path λ, which isn't calculated. Correlations that make electrons heavier are left out.", "The remaining notes are on the crystal's structure and ground state.", "Dy is calculated as trivalent, with its 4f electrons held in the core, so their moment and levels are left out. Its PAW file is pslibrary's, regenerated with an added f projector that was set by agreement with VASP."], "structure": {"cell": {"a": 7.5, "c": 8.493}, "sites": [["Dy", "4d", 0, 0.5, 0.25], ["Dy", "4e", 0, 0, 0.296], ["Ni", "8i", 0.2275, 0, 0], ["B", "16l", 0.2237, 0.3882, 0], ["B", "16m", 0.2329, 0.2329, 0.1525]], "relaxed_in": "r²SCAN", "starting_structure": "a calculated one from the Materials Project"}, "values": {"plasma_frequency_eV": 2.79, "rms_fermi_velocity_1e5_m_per_s": 3.26, "resistivity_times_mean_free_path_1e-16_ohm_m2": 22.7, "lowest_plasma_frequency_eV": 2.75, "highest_plasma_frequency_eV": 2.86, "resistivity_times_mean_free_path_along_best_axis_1e-16_ohm_m2": 21.5, "resistivity_times_mean_free_path_along_worst_axis_1e-16_ohm_m2": 23.4}, "ground_state": {"method": "r²SCAN", "program": "our DFT code", "energy_above_hull_meV_per_atom": 0, "magnetic_order_without_4f_moments": "none"}, "notes_on_the_results": {"notes": ["The plasma frequency is 2.75 eV in the ab plane and 2.86 along c, with a root mean square of 2.79. On their own k-mesh, these sums have 0.28 states per eV and atom at the Fermi level.", "The resistivity times λ is 23.4 × 10⁻¹⁶ Ω m² in the ab plane and 21.5 along c, with a harmonic mean of 22.7."]}, "run_times": {"this_property": ["Our DFT code, r²SCAN single point with band energies, 3 runs (24 atoms, 192 k-points): from 9 s (bands at 40 k-points) to 22 s (bands at 320 k-points) on 16 vCPUs (AMD EPYC), summing to 42 s.", "BoltzTraP2, band interpolation and Boltzmann transport, 2 runs (24 atoms, 6 bands): 5 s (40 irreducible k-points) and 6 s (102 irreducible k-points) on 4 vCPUs (Intel Xeon).", "Together these used 12 vCPU-minutes."]}}